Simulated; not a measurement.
{"series": "A radical breaks one of a surface atom's bonds (the etchant: Cl; the surface: Ge(111), with one H on each top Ge atom; the site: 1; the atom's end groups at first: Cl; the atom that the radical attacks: the reacting one; the kind of bond: one to the solid; the earlier steps' gas: HCl)", "what_changes": "the number of earlier steps on that atom", "about": "These values are gathered from the members' own records, and the series may have further members that aren't given here. A pair of members is compared in the methods that have both. The methods disagree on it if two put it in opposite orders, each by more than any stated margin, and it's otherwise too close to tell if one is within that margin. Signs are counted likewise. A percentage is null where the mean size is within the margin. Agreement between methods doesn't show that they're right.", "quantities": [{"quantity": "the barrier from the lowest earlier minimum on the surface to the saddle, in eV", "methods_and_checks": [{"for": ["0, (*Ge)₃GeCl, bond to *Ge (a back bond)", "1, (*Ge)₂GeCl₂, bond to *Ge (a back bond)"], "about": "Plane-wave PAW DFT on slabs in the DFT code, with no zero-point terms. A learned potential proposed the structures, r²SCAN+rVV10 converged them, and any other method is a single point on those. For five abstractions of H from silanes and germane by H or Br atoms in the gas, whose measured activation energies are 0.03 to 0.22 eV, r²SCAN+rVV10 and HSE06-D3(BJ) gave no barrier, and CCSD(T) on r²SCAN+rVV10's paths was 67% too low, so all missed our mark. The highest step of one atom's removal didn't predict the measured activation energies of eight whole etches of Si and SiO₂, and missed our mark. Three of those, all by halogens or their atoms, had a stage for which no path to a stable product was found, and the other five were off by 0.8 eV on average (about 80%). RPBE has no dispersion term, so can put a state that dispersion binds, as it does a large adsorbed molecule, far too high. The methods' agreement is therefore also counted without it."}, {"for": ["2, (*Ge)GeCl₃, bond to *Ge (a back bond)"], "about": "Plane-wave PAW DFT on slabs in the DFT code, with no zero-point terms. A learned potential proposed the structures, r²SCAN+rVV10 converged them, and any other method is a single point on those. For five abstractions of H from silanes and germane by H or Br atoms in the gas, whose measured activation energies are 0.03 to 0.22 eV, r²SCAN+rVV10 and HSE06-D3(BJ) gave no barrier, and CCSD(T) on r²SCAN+rVV10's paths was 67% too low, so all missed our mark. The highest step of one atom's removal didn't predict the measured activation energies of eight whole etches of Si and SiO₂, and missed our mark. Three of those, all by halogens or their atoms, had a stage for which no path to a stable product was found, and the other five were off by 0.8 eV on average (about 80%). RPBE has no dispersion term, so can put a state that dispersion binds, as it does a large adsorbed molecule, far too high. The methods' agreement is therefore also counted without it. A value “on a cluster” is a hybrid's on the slab, corrected to the named method on a cluster that is cut from it, and so isn't independent of that hybrid's."}], "members": [{"member": "0, (*Ge)₃GeCl, bond to *Ge (a back bond)", "note": "No saddle was found, and the barrier is unknown. One of its states has partly filled levels, and so no true spin state."}, {"member": "1, (*Ge)₂GeCl₂, bond to *Ge (a back bond)", "note": "Its own record lists a doubt. One of its states has partly filled levels, and so no true spin state. Its saddle comes after the etchant has bound, which it did with no barrier. Its path was found by leading the etchant in along one line, and a free one may react elsewhere first.", "r²SCAN+rVV10": 0.02, "HSE06-D3(BJ)": -0.04, "rev-vdW-DF2": -0.01, "RPBE": -0.08}, {"member": "2, (*Ge)GeCl₃, bond to *Ge (a back bond)", "note": "Its own record lists a doubt. A search for the etchant's first reaction there has a record of its own. One of its states has partly filled levels, and so no true spin state. Earlier steps left its group in a pit, and the value includes the relief of any strain there. Its path was found by leading the etchant in along one line, and a free one may react elsewhere first.", "r²SCAN+rVV10": 0.24, "HSE06-D3(BJ)": 0.46, "rev-vdW-DF2": 0.14, "RPBE": 0.26}], "agreement": {"margin": 0.03, "all methods but RPBE": {"on_each_member's_sign": {"agree": 1, "disagree": 0, "too_close_to_tell": 1}, "on_each_pair's_order": {"agree": 1, "disagree": 0}}, "all methods": {"on_each_member's_sign": {"agree": 1, "disagree": 0, "too_close_to_tell": 1}, "on_each_pair's_order": {"agree": 1, "disagree": 0}}, "HSE06-D3(BJ) against r²SCAN+rVV10": {"on_each_member's_sign": {"agree": 1, "disagree": 0, "too_close_to_tell": 1}, "on_each_pair's_order": {"agree": 1, "disagree": 0}, "mean_difference": 0.08, "mean_absolute_difference_as_percent_of_the_mean_size": 107.7, "mean_absolute_difference_in_changes_between_members_as_percent_of_their_mean_size": 127.3}, "rev-vdW-DF2 against r²SCAN+rVV10": {"on_each_member's_sign": {"agree": 1, "disagree": 0, "too_close_to_tell": 1}, "on_each_pair's_order": {"agree": 1, "disagree": 0}, "mean_difference": -0.065, "mean_absolute_difference_as_percent_of_the_mean_size": 50.0, "mean_absolute_difference_in_changes_between_members_as_percent_of_their_mean_size": 31.8}, "RPBE against r²SCAN+rVV10": {"on_each_member's_sign": {"agree": 1, "disagree": 0, "too_close_to_tell": 1}, "on_each_pair's_order": {"agree": 1, "disagree": 0}, "mean_difference": -0.04, "mean_absolute_difference_as_percent_of_the_mean_size": 46.2, "mean_absolute_difference_in_changes_between_members_as_percent_of_their_mean_size": 54.5}}}, {"quantity": "the largest rise on the whole way from the reactants to the products, any desorption included, in eV", "methods_and_checks": [{"for": ["0, (*Ge)₃GeCl, bond to *Ge (a back bond)", "1, (*Ge)₂GeCl₂, bond to *Ge (a back bond)"], "about": "Plane-wave PAW DFT on slabs in the DFT code, with no zero-point terms. A learned potential proposed the structures, r²SCAN+rVV10 converged them, and any other method is a single point on those. For five abstractions of H from silanes and germane by H or Br atoms in the gas, whose measured activation energies are 0.03 to 0.22 eV, r²SCAN+rVV10 and HSE06-D3(BJ) gave no barrier, and CCSD(T) on r²SCAN+rVV10's paths was 67% too low, so all missed our mark. The highest step of one atom's removal didn't predict the measured activation energies of eight whole etches of Si and SiO₂, and missed our mark. Three of those, all by halogens or their atoms, had a stage for which no path to a stable product was found, and the other five were off by 0.8 eV on average (about 80%). RPBE has no dispersion term, so can put a state that dispersion binds, as it does a large adsorbed molecule, far too high. The methods' agreement is therefore also counted without it."}, {"for": ["2, (*Ge)GeCl₃, bond to *Ge (a back bond)"], "about": "Plane-wave PAW DFT on slabs in the DFT code, with no zero-point terms. A learned potential proposed the structures, r²SCAN+rVV10 converged them, and any other method is a single point on those. For five abstractions of H from silanes and germane by H or Br atoms in the gas, whose measured activation energies are 0.03 to 0.22 eV, r²SCAN+rVV10 and HSE06-D3(BJ) gave no barrier, and CCSD(T) on r²SCAN+rVV10's paths was 67% too low, so all missed our mark. The highest step of one atom's removal didn't predict the measured activation energies of eight whole etches of Si and SiO₂, and missed our mark. Three of those, all by halogens or their atoms, had a stage for which no path to a stable product was found, and the other five were off by 0.8 eV on average (about 80%). RPBE has no dispersion term, so can put a state that dispersion binds, as it does a large adsorbed molecule, far too high. The methods' agreement is therefore also counted without it. A value “on a cluster” is a hybrid's on the slab, corrected to the named method on a cluster that is cut from it, and so isn't independent of that hybrid's."}], "members": [{"member": "0, (*Ge)₃GeCl, bond to *Ge (a back bond)", "note": "No saddle was found, and the barrier is unknown. One of its states has partly filled levels, and so no true spin state."}, {"member": "1, (*Ge)₂GeCl₂, bond to *Ge (a back bond)", "note": "Its own record lists a doubt. One of its states has partly filled levels, and so no true spin state. Its saddle comes after the etchant has bound, which it did with no barrier. Its path was found by leading the etchant in along one line, and a free one may react elsewhere first.", "r²SCAN+rVV10": 0.02, "HSE06-D3(BJ)": 0.0, "rev-vdW-DF2": 0.0, "RPBE": 0.0}, {"member": "2, (*Ge)GeCl₃, bond to *Ge (a back bond)", "note": "Its own record lists a doubt. A search for the etchant's first reaction there has a record of its own. One of its states has partly filled levels, and so no true spin state. Earlier steps left its group in a pit, and the value includes the relief of any strain there. Its path was found by leading the etchant in along one line, and a free one may react elsewhere first.", "r²SCAN+rVV10": 0.37, "HSE06-D3(BJ)": 0.53, "rev-vdW-DF2": 0.35, "RPBE": 0.26}], "agreement": {"margin": 0.03, "all methods but RPBE": {"on_each_member's_sign": {"agree": 1, "disagree": 0, "too_close_to_tell": 1}, "on_each_pair's_order": {"agree": 1, "disagree": 0}}, "all methods": {"on_each_member's_sign": {"agree": 1, "disagree": 0, "too_close_to_tell": 1}, "on_each_pair's_order": {"agree": 1, "disagree": 0}}, "HSE06-D3(BJ) against r²SCAN+rVV10": {"on_each_member's_sign": {"agree": 1, "disagree": 0, "too_close_to_tell": 1}, "on_each_pair's_order": {"agree": 1, "disagree": 0}, "mean_difference": 0.07, "mean_absolute_difference_as_percent_of_the_mean_size": 46.2, "mean_absolute_difference_in_changes_between_members_as_percent_of_their_mean_size": 51.4}, "rev-vdW-DF2 against r²SCAN+rVV10": {"on_each_member's_sign": {"agree": 1, "disagree": 0, "too_close_to_tell": 1}, "on_each_pair's_order": {"agree": 1, "disagree": 0}, "mean_difference": -0.02, "mean_absolute_difference_as_percent_of_the_mean_size": 10.3, "mean_absolute_difference_in_changes_between_members_as_percent_of_their_mean_size": 0.0}, "RPBE against r²SCAN+rVV10": {"on_each_member's_sign": {"agree": 1, "disagree": 0, "too_close_to_tell": 1}, "on_each_pair's_order": {"agree": 1, "disagree": 0}, "mean_difference": -0.065, "mean_absolute_difference_as_percent_of_the_mean_size": 33.3, "mean_absolute_difference_in_changes_between_members_as_percent_of_their_mean_size": 25.7}}}, {"quantity": "the saddle's energy from the gas, in eV", "methods_and_checks": [{"for": ["0, (*Ge)₃GeCl, bond to *Ge (a back bond)", "1, (*Ge)₂GeCl₂, bond to *Ge (a back bond)"], "about": "Plane-wave PAW DFT on slabs in the DFT code, with no zero-point terms. A learned potential proposed the structures, r²SCAN+rVV10 converged them, and any other method is a single point on those. For five abstractions of H from silanes and germane by H or Br atoms in the gas, whose measured activation energies are 0.03 to 0.22 eV, r²SCAN+rVV10 and HSE06-D3(BJ) gave no barrier, and CCSD(T) on r²SCAN+rVV10's paths was 67% too low, so all missed our mark. The highest step of one atom's removal didn't predict the measured activation energies of eight whole etches of Si and SiO₂, and missed our mark. Three of those, all by halogens or their atoms, had a stage for which no path to a stable product was found, and the other five were off by 0.8 eV on average (about 80%). RPBE has no dispersion term, so can put a state that dispersion binds, as it does a large adsorbed molecule, far too high. The methods' agreement is therefore also counted without it."}, {"for": ["2, (*Ge)GeCl₃, bond to *Ge (a back bond)"], "about": "Plane-wave PAW DFT on slabs in the DFT code, with no zero-point terms. A learned potential proposed the structures, r²SCAN+rVV10 converged them, and any other method is a single point on those. For five abstractions of H from silanes and germane by H or Br atoms in the gas, whose measured activation energies are 0.03 to 0.22 eV, r²SCAN+rVV10 and HSE06-D3(BJ) gave no barrier, and CCSD(T) on r²SCAN+rVV10's paths was 67% too low, so all missed our mark. The highest step of one atom's removal didn't predict the measured activation energies of eight whole etches of Si and SiO₂, and missed our mark. Three of those, all by halogens or their atoms, had a stage for which no path to a stable product was found, and the other five were off by 0.8 eV on average (about 80%). RPBE has no dispersion term, so can put a state that dispersion binds, as it does a large adsorbed molecule, far too high. The methods' agreement is therefore also counted without it. A value “on a cluster” is a hybrid's on the slab, corrected to the named method on a cluster that is cut from it, and so isn't independent of that hybrid's."}], "members": [{"member": "0, (*Ge)₃GeCl, bond to *Ge (a back bond)", "note": "No saddle was found, and the barrier is unknown. One of its states has partly filled levels, and so no true spin state."}, {"member": "1, (*Ge)₂GeCl₂, bond to *Ge (a back bond)", "note": "Its own record lists a doubt. One of its states has partly filled levels, and so no true spin state. Its saddle comes after the etchant has bound, which it did with no barrier. Its path was found by leading the etchant in along one line, and a free one may react elsewhere first.", "r²SCAN+rVV10": -1.67, "HSE06-D3(BJ)": -1.43, "rev-vdW-DF2": -1.95, "RPBE": -1.48}, {"member": "2, (*Ge)GeCl₃, bond to *Ge (a back bond)", "note": "Its own record lists a doubt. A search for the etchant's first reaction there has a record of its own. One of its states has partly filled levels, and so no true spin state. Earlier steps left its group in a pit, and the value includes the relief of any strain there. Its path was found by leading the etchant in along one line, and a free one may react elsewhere first.", "r²SCAN+rVV10": -0.13, "HSE06-D3(BJ)": 0.17, "rev-vdW-DF2": -0.31, "RPBE": -0.02}], "agreement": {"margin": 0.03, "all methods but RPBE": {"on_each_member's_sign": {"agree": 1, "disagree": 1}, "on_each_pair's_order": {"agree": 1, "disagree": 0}}, "all methods": {"on_each_member's_sign": {"agree": 1, "disagree": 1}, "on_each_pair's_order": {"agree": 1, "disagree": 0}}, "HSE06-D3(BJ) against r²SCAN+rVV10": {"on_each_member's_sign": {"agree": 1, "disagree": 1}, "on_each_pair's_order": {"agree": 1, "disagree": 0}, "mean_difference": 0.27, "mean_absolute_difference_as_percent_of_the_mean_size": 30.0, "mean_absolute_difference_in_changes_between_members_as_percent_of_their_mean_size": 3.9}, "rev-vdW-DF2 against r²SCAN+rVV10": {"on_each_member's_sign": {"agree": 2, "disagree": 0}, "on_each_pair's_order": {"agree": 1, "disagree": 0}, "mean_difference": -0.23, "mean_absolute_difference_as_percent_of_the_mean_size": 25.6, "mean_absolute_difference_in_changes_between_members_as_percent_of_their_mean_size": 6.5}, "RPBE against r²SCAN+rVV10": {"on_each_member's_sign": {"agree": 1, "disagree": 0, "too_close_to_tell": 1}, "on_each_pair's_order": {"agree": 1, "disagree": 0}, "mean_difference": 0.15, "mean_absolute_difference_as_percent_of_the_mean_size": 16.7, "mean_absolute_difference_in_changes_between_members_as_percent_of_their_mean_size": 5.2}}}, {"quantity": "the reaction energy, in eV", "methods_and_checks": [{"for": ["0, (*Ge)₃GeCl, bond to *Ge (a back bond)", "1, (*Ge)₂GeCl₂, bond to *Ge (a back bond)"], "about": "Plane-wave PAW DFT on slabs in the DFT code, with no zero-point terms. A learned potential proposed the structures, r²SCAN+rVV10 converged them, and any other method is a single point on those. For five abstractions of H from silanes and germane by H or Br atoms in the gas, whose measured activation energies are 0.03 to 0.22 eV, r²SCAN+rVV10 and HSE06-D3(BJ) gave no barrier, and CCSD(T) on r²SCAN+rVV10's paths was 67% too low, so all missed our mark. The highest step of one atom's removal didn't predict the measured activation energies of eight whole etches of Si and SiO₂, and missed our mark. Three of those, all by halogens or their atoms, had a stage for which no path to a stable product was found, and the other five were off by 0.8 eV on average (about 80%). RPBE has no dispersion term, so can put a state that dispersion binds, as it does a large adsorbed molecule, far too high. The methods' agreement is therefore also counted without it."}, {"for": ["2, (*Ge)GeCl₃, bond to *Ge (a back bond)"], "about": "Plane-wave PAW DFT on slabs in the DFT code, with no zero-point terms. A learned potential proposed the structures, r²SCAN+rVV10 converged them, and any other method is a single point on those. For five abstractions of H from silanes and germane by H or Br atoms in the gas, whose measured activation energies are 0.03 to 0.22 eV, r²SCAN+rVV10 and HSE06-D3(BJ) gave no barrier, and CCSD(T) on r²SCAN+rVV10's paths was 67% too low, so all missed our mark. The highest step of one atom's removal didn't predict the measured activation energies of eight whole etches of Si and SiO₂, and missed our mark. Three of those, all by halogens or their atoms, had a stage for which no path to a stable product was found, and the other five were off by 0.8 eV on average (about 80%). RPBE has no dispersion term, so can put a state that dispersion binds, as it does a large adsorbed molecule, far too high. The methods' agreement is therefore also counted without it. A value “on a cluster” is a hybrid's on the slab, corrected to the named method on a cluster that is cut from it, and so isn't independent of that hybrid's."}], "members": [{"member": "0, (*Ge)₃GeCl, bond to *Ge (a back bond)", "note": "Its own record lists a doubt. One of its states has partly filled levels, and so no true spin state. It's to the lowest product found, which is at another bond or site than the path.", "r²SCAN+rVV10": -1.23, "HSE06-D3(BJ)": -1.15, "rev-vdW-DF2": -1.34, "RPBE": -0.81}, {"member": "1, (*Ge)₂GeCl₂, bond to *Ge (a back bond)", "note": "Its own record lists a doubt. One of its states has partly filled levels, and so no true spin state.", "r²SCAN+rVV10": -1.73, "HSE06-D3(BJ)": -1.54, "rev-vdW-DF2": -2.02, "RPBE": -1.68}, {"member": "2, (*Ge)GeCl₃, bond to *Ge (a back bond)", "note": "Its own record lists a doubt. A search for the etchant's first reaction there has a record of its own. One of its states has partly filled levels, and so no true spin state. Earlier steps left its group in a pit, and the value includes the relief of any strain there.", "r²SCAN+rVV10": -1.98, "HSE06-D3(BJ)": -1.65, "rev-vdW-DF2": -2.08, "RPBE": -2.91}], "agreement": {"margin": 0.03, "all methods but RPBE": {"on_each_member's_sign": {"agree": 3, "disagree": 0}, "on_each_pair's_order": {"agree": 3, "disagree": 0}}, "all methods": {"on_each_member's_sign": {"agree": 3, "disagree": 0}, "on_each_pair's_order": {"agree": 3, "disagree": 0}}, "HSE06-D3(BJ) against r²SCAN+rVV10": {"on_each_member's_sign": {"agree": 3, "disagree": 0}, "on_each_pair's_order": {"agree": 3, "disagree": 0}, "mean_difference": 0.2, "mean_absolute_difference_as_percent_of_the_mean_size": 12.1, "mean_absolute_difference_in_changes_between_members_as_percent_of_their_mean_size": 33.3}, "rev-vdW-DF2 against r²SCAN+rVV10": {"on_each_member's_sign": {"agree": 3, "disagree": 0}, "on_each_pair's_order": {"agree": 3, "disagree": 0}, "mean_difference": -0.167, "mean_absolute_difference_as_percent_of_the_mean_size": 10.1, "mean_absolute_difference_in_changes_between_members_as_percent_of_their_mean_size": 25.3}, "RPBE against r²SCAN+rVV10": {"on_each_member's_sign": {"agree": 3, "disagree": 0}, "on_each_pair's_order": {"agree": 3, "disagree": 0}, "mean_difference": -0.153, "mean_absolute_difference_as_percent_of_the_mean_size": 28.3, "mean_absolute_difference_in_changes_between_members_as_percent_of_their_mean_size": 180.0}}}]}